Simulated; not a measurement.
{"formula": "ScCuSn", "space_group": "P6_3mc", "property": "optical response and colour of a metal", "method": {"name": "r²SCAN", "program": "dft", "known_error": "In our tests on 21 metals, its reflectance near 633 nm missed the measured one by 4 percentage points in the median, but by 19 to 28 in copper, TiN and AuAl₂, and in an earlier test by 38 in VN."}, "notes": ["The spectrum is that of independent particles, without local fields or spin–orbit coupling. The free electrons' damping isn't calculated, but taken as 0.1 eV. The transitions between bands are smeared by 0.1 eV, and their lifetimes, which would smooth peaks and dips, are left out.", "A reflectance is a flat surface's at normal incidence, and the colour is that of its mirror reflection in daylight. They and ε are means over polarisations. The film is free-standing and has that mean ε, and the sunlight is AM1.5G. The sphere is far smaller than the wavelength, and a value for a range is a mean over photon energy.", "r²SCAN puts the filled d bands of Cu too high, so any transitions from them begin too low, in a true metal by some tenths of an eV.", "The lowest plasmon is taken as the first energy at which ε₁ rises through zero with an ε₂ under 2, or under 5 if that zero is sharp. The strongest peak of energy loss can lie far higher. Over 8 eV ε₁ often grazes zero, so the plasmon can be many eV wide, and another zero could have counted. Its energy hasn't been tested against measurement."], "values": {"unscreened_plasma_energy_of_free_electrons_eV": 1.98, "least_unscreened_plasma_energy_over_polarisations_eV": 1.39, "polarisation_of_plasmon_and_onset": "across c", "lowest_plasmon_eV": 14.04, "interband_onset_eV": null, "reflectance_percent": {"450 nm": 46, "550 nm": 53, "633 nm": 60, "650 nm": 59}, "permittivity_at_633_nm": {"ε1": 3.9, "ε2": 34}, "interband_ε2": {"0.5 eV": 1.9, "0.75 eV": 10, "1 eV": 21, "1.25 eV": 16, "1.5 eV": 15, "2 eV": 31, "3 eV": 13, "5 eV": 11}, "colour_CIELAB": {"L*": 78, "a*": 3, "b*": 7, "C*": 8}, "sunlight_absorbed_by_an_opaque_piece_percent": 49, "daylight_through_a_10_nm_film_percent": 21, "width_of_hyperbolic_range_eV": 0.03, "absorption_of_a_small_sphere_in_water_um2_per_um3": {"400 to 700 nm": 13, "700 to 1350 nm": 2.8}, "mean_interband_ε2_from_800_to_2500_nm": 14}, "structure": {"cell": {"a": 4.379, "c": 6.893}, "sites": [["Sc", "2a", 0, 0, 0], ["Cu", "2b", "1/3", "2/3", 0.1644], ["Sn", "2b", "1/3", "2/3", 0.7684]], "relaxed_in": "r²SCAN", "starting_structure": "a calculated one from the Materials Project"}, "ground_state": {"method": "r²SCAN", "program": "dft", "energy_above_hull_meV_per_atom": 18, "magnetic_order": "none"}, "notes_on_the_results": {"notes": ["The free electrons' plasma energy is 1.98 eV (2.2 across c and 1.4 along c). The plasmon is given for light polarised across c, where the crystal conducts best. That polarisation's ε₁ first rises through zero at 0.40 eV, but with an ε₂ of 9.2 that is too damped to count as a plasmon. The lowest zero that is sharp, or has little loss, is the plasmon at 14.04 eV.", "Up to 8 eV, the mean ε₂ of the transitions between bands has local peaks of 22 at 1.0 eV and 37 at 1.9 eV. For light polarised across c, the ε₂ of the transitions between bands is already over 1 at 0.3 eV, the lowest energy that is looked at, so no onset is given. A clear window, in which it stays under 1 just above the plasmon, is looked for only where the plasmon lies under 5 eV.", "At 633 nm, depending on the polarisation, it reflects 57% across c and 65% along c, a contrast of 9 points by the unrounded values.", "The absorption of a small sphere of it in water has no strong, clear peak between 0.5 and 5 eV, but rises to 50 μm² per μm³ by 5 eV. The sphere's plasmon needs ε₁ near −3.5 and a small ε₂.", "From 1.99 eV to 3.07 eV, ε₁ is negative for one polarisation and positive for another, and that is the widest of several such stretches. But to count as hyperbolic it has to be larger in size than ε₂ in both, and no such range is 0.05 eV wide. Within that stretch it comes nearest at 2.40 eV, where ε is 3.6 + 16i across c and −4.0 + 18i along c.", "The remaining notes are on the crystal's structure and ground state.", "The crystal lies 18 meV per atom above another structure of this formula, one built by analogy with a form of ScAuSn, in space group F-43m."]}, "run_times": {"this_property": ["r²SCAN single point with independent-particle optics (6 atoms, 700 k-points, 89 bands, k·p interpolation between the k-points): 54 s on 4 vCPUs (AMD EPYC)."]}}